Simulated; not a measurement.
{"formula": "YRuGa3", "space_group": "Pm-3m", "property": "surface energy and work function", "of": {"face": "(1 1 0)", "terminations": ["2 Ga, with Y2Ru2 at 0.37 Å beneath it as cut", "YRuGa5, with 2 Ga at 1.89 Å beneath it as cut"]}, "method": {"name": "r²SCAN on a slab", "program": "dft", "known_error": "In our r²SCAN tests, work functions were 0.2 eV too low on average and up to 0.7 (37 faces of 16 crystals), and five elements' mean surface energies within 21% of measurement; compounds' are untested."}, "notes": ["The surface stress is rough: in our test on one face of a metal, it went from 0.8 to 1.9 N/m with the mesh and the thickness.", "The cut breaks 13.9 Y–Ga (2.95 to 3.19 Å), 10.4 Ga–Ga (2.67 to 3.22 Å), 10.4 Ru–Ga (2.65 Å) and 6.9 Y–Ru (3.19 Å) bonds per nm², for the two new faces together.", "The slab's two sides differ, so its energy and stress are their means, and any pair of numbers is in the order of the terminations.", "The slab is bare and stoichiometric. A learned potential (PET-OMat) chose its cut and starting positions, from which r²SCAN relaxed it, with its middle held. A reconstruction may have been missed, and no other thickness was tried."], "values": {"mean_surface_energy_J_per_m2": 1.45, "work_function_eV": [4.19, 4.51], "mean_tensile_surface_stress_averaged_over_directions_N_per_m": 2.1, "outer_atoms_move_out_from_slab_middle_A": [{"Ga": 0.19}, {"Y": -0.03, "Ga": {"least": 0.03, "greatest": 0.17}, "Ru": -0.16}]}, "structure": {"cell": {"a": 6.387}, "sites": [["Y", "3c", 0, 0.5, 0.5], ["Ru", "3d", 0.5, 0, 0], ["Ga", "1b", 0.5, 0.5, 0.5], ["Ga", "8g", 0.2091, 0.2091, 0.2091]], "relaxed_in": "r²SCAN", "starting_structure": "a calculated one from the Materials Project", "slab": {"atoms": 45, "thickness_A": 13.5, "surface_cell": {"a": 6.39, "b": 9.03, "gamma": 90.0}}}, "ground_state": {"method": "r²SCAN", "program": "dft", "energy_above_hull_meV_per_atom": 12, "magnetic_order": "none"}, "run_times": {"this_property": ["The learned potential PET-OMat, first guess at the structure, which DFT may not use (15 atoms): 9 s on 4 vCPUs (AMD EPYC).", "The learned potential PET-OMat, screening and relaxations of candidate slabs, 3 runs (at most 112 atoms): from 77 s (1 face) to 3.1 min (8 faces) on 16 vCPUs (AMD EPYC), summing to 6.3 min.", "r²SCAN relaxation in a fixed cell, 4 runs (cell with vacuum): from 34 s (30 atoms, 36 k-points, 5 steps) to 4.8 min (90 atoms, 12 k-points, 8 steps) on 16 vCPUs (AMD EPYC), summing to 7.2 min.", "r²SCAN single point, 6 runs: from 10 s (15 atoms, 891 k-points) to 4.1 min (90 atoms, 24 k-points, cell with vacuum) on 16 vCPUs (AMD EPYC), summing to 7.2 min.", "r²SCAN single point, 2 runs (15 atoms): 40 s (648 k-points) and 1.7 min (810 k-points) on 4 vCPUs (AMD EPYC).", "Together these used 5.7 vCPU-hours.", "These runs were for 4 cuts of its faces together."]}}